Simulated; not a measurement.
{"property": "migration barrier, by several methods", "host": "SiC", "host_structure": "3C", "defect": "interstitial Ge", "charge": 4, "unpaired_electrons": 0, "definition": "The highest point of the lowest path that was found on which the guest can travel without end in at least one direction, counted from the defect's lowest form (a form is a relaxed local minimum), at a fixed charge and spin. As for diffusion in equilibrium, the path needn't pass through that form, though a guest that starts there has to get out of it first. The guest may take a host atom's site while that atom stays beside it (within 3.3 Å for the lowest form, unless the path has a lower one, and about 4.7 Å on the way, or 0.3 Å more in the larger cell). It leaves out the energy to form the defect, and any trapping at others. That path is r²SCAN's, for travel in all three dimensions. A rough first look in r²SCAN tried the charges +4, +2 and 0. This one was taken as the lowest of those over part of the gap. It needn't be the stable one at a given Fermi level.", "in_every_method": "The structures are r²SCAN's, in fixed supercells on the host's r²SCAN lattice, and the other methods' values are at those. A method shares the doubts of those that it builds on. There is no zero-point, thermal or spin–orbit term, and the two functionals have no added dispersion term. The values are for supercells with no spin polarisation, and a state with opposite moments on two parts of the defect can be lower. A charged cell has a uniform background, and no correction, which would nearly cancel in a barrier.", "check_against_measurements": "Only the two functionals were set against measurements of anything like this defect. The search can miss a lower form or path, which no later method would mend, and a measured barrier can include trapping or be along a harder direction.", "methods": [{"method": "r²SCAN", "program": "dft", "how": "Plane-wave PAW DFT, on the host's r²SCAN lattice, with the supercell fixed and all atoms free. Forms were relaxed from many starts and joined by climbing-image elastic bands, in r²SCAN at 420 eV, in 128 sites with one mean-value k-point. The search then went on from its low forms and hops in 250 sites with one mean-value k-point. In all it took 99 relaxations and 71 bands in r²SCAN. r²SCAN's barrier is from single points on the deciding structures, at 520 eV with 2×2×2 k-points. Those runs were made earlier, and aren't among the times below.", "known_error": "It missed 10 loosely measured barriers of interstitials, most in nitrides, by 0.43 eV on average (at worst 1.15 too low).", "barrier_eV": 4.03}, {"method": "HSE06", "program": "dft", "how": "r²SCAN's value, plus the change from r²SCAN to HSE06 in self-consistent single points, in 128 sites at 520 eV with one mean-value k-point.", "known_error": "With its own structures it did about as well as r²SCAN on those.", "barrier_eV": 4.1}, {"method": "RPA+ on r²SCAN's orbitals", "program": "dft", "how": "r²SCAN's value, plus the change from r²SCAN to exact exchange with random-phase correlation and a local short-range correction, evaluated once on r²SCAN's orbitals. That is for the whole cell of 128 sites at 500 eV, without the cores' correlation, at the one k-point (½, ½, 0).", "known_error": "It wasn't checked on this sort of defect, and was no nearer than r²SCAN to other guests' measured barriers. Another k-point moved its change by up to 0.24 eV in a test with a small gap, and by 0.03 or less in four others.", "barrier_eV": 4.06, "each_run_with_its_scf": ["16.5 minutes on 32 vCPUs, with 24 GiB", "24.9 minutes on 32 vCPUs, with 24 GiB"]}, {"method": "RPA+ on HSE06's orbitals", "program": "dft", "how": "HSE06's value, plus the change from HSE06 to exact exchange with random-phase correlation and a local short-range correction, evaluated once on HSE06's orbitals. That is for the whole cell of 128 sites at 500 eV, without the cores' correlation, at the one k-point (½, ½, 0).", "known_error": "It wasn't checked on this sort of defect, and was no nearer than r²SCAN to other guests' measured barriers. Other k-points moved its change by up to 0.05 eV in five hops in Si and Ge.", "barrier_eV": 4.05, "each_run_with_its_scf": ["30.3 minutes on 32 vCPUs, with 38 GiB", "33.9 minutes on 32 vCPUs, with 38 GiB"]}, {"method": "CCSD(T) embedded in RPA+", "program": "dft", "how": "The value in RPA+ on HSE06's orbitals, plus the change when coupled cluster with singles, doubles and perturbative triples replaces it for 58 electrons on and around 1 Ge, 1 Si and 6 C, in the same cell and at the same k-point. It keeps about 8 to 11 virtual natural orbitals for each occupied one, with an MP2 correction for more. The rest of the crystal stays in RPA+.", "known_error": "It wasn't checked on this sort of defect, and was no nearer than r²SCAN to other guests' measured barriers. A larger region or more virtual orbitals moved it by up to 0.03 eV in five simple closed-shell hops.", "barrier_eV": 4.1, "each_run_with_its_scf_and_rpa": ["68.4 minutes on 32 vCPUs, with 42 GiB", "62.4 minutes on 32 vCPUs, with 42 GiB"]}], "warnings_in_those_runs": {"correlation_precision": "With these settings, the correlated method runs partly below double precision."}, "structures": {"about": "r²SCAN's places in the smaller cell, in Å, of the atoms near the change, at the minimum and then at the saddle, where like atoms are paired by nearness. The saddle needn't lie beside the minimum, so the arrows needn't show a single hop, and an atom's periodic image may be nearer to the guest than the place that is shown. A star marks CCSD(T)'s region.", "unit_cell_ang": [[4.356, 0.0, 0.0], [0.0, 4.356, 0.0], [0.0, 0.0, 4.356]], "supercell_ang": [[0.0, 8.713, 8.713], [8.713, 0.0, 8.713], [8.713, 8.713, 0.0]], "atoms": ["Ge* 0.00 0.00 0.00 → -0.01 -0.01 1.14", "Si* 0.00 0.00 -2.42 → 0.23 0.23 -1.37", "C* -1.08 1.09 -1.41 → -1.20 1.20 -1.41", "C* 1.09 -1.09 -1.41 → 1.20 -1.20 -1.41", "C* -1.15 -1.15 0.92 → -1.29 -1.29 1.00", "C* 1.15 1.15 0.92 → 1.27 1.27 0.93", "C* -1.05 -1.06 -3.48 → -1.09 -1.09 -3.48", "C* 1.06 1.06 -3.48 → 1.04 1.04 -3.37", "C 1.09 -1.09 3.02 → 1.05 -1.05 2.93", "C -1.09 1.09 3.02 → -1.05 1.05 2.93", "Si 0.00 0.00 -4.81 → -0.02 -0.02 -4.59", "Si -2.39 0.01 -2.43 → -2.26 -0.01 -2.46", "Si -0.01 2.39 -2.43 → -0.03 2.35 -2.47", "Si 0.01 -2.39 -2.43 → -0.01 -2.26 -2.46", "Si 2.39 -0.01 -2.43 → 2.35 -0.03 -2.47", "Si 0.00 -2.21 1.98 → -0.04 -2.36 1.99", "Si -2.21 0.00 1.98 → -2.36 -0.04 1.99", "Si 2.21 0.00 1.98 → 2.36 0.03 1.98", "Si 0.00 2.21 1.98 → 0.03 2.36 1.98", "Si 0.00 0.00 4.12 → 0.00 0.00 4.13", "Si 2.20 2.20 -0.23 → 2.25 2.25 -0.31", "Si -2.20 -2.20 -0.23 → -2.23 -2.23 -0.30", "Si -2.22 2.22 -0.21 → -2.22 2.21 -0.19", "Si 2.22 -2.22 -0.21 → 2.21 -2.22 -0.19", "C 1.11 3.29 -1.32 → 1.09 3.31 -1.34", "C 3.30 1.11 -1.32 → 3.31 1.09 -1.34"]}, "run_times": ["r²SCAN single point, in the DFT code, 2 runs (129 atoms): 11 s each on 16 vCPUs (AMD EPYC).", "HSE06 single point, in the DFT code, 2 runs (129 atoms): 45 to 58 s each on 16 vCPUs (AMD EPYC).", "RPA+ single point on r²SCAN's orbitals, in the DFT code, 2 runs (129 atoms): 993 to 1,495 s each on 32 vCPUs (AMD EPYC).", "RPA+ single point on HSE06's orbitals, in the DFT code, 2 runs (129 atoms): 1,818 to 2,038 s each on 32 vCPUs (AMD EPYC).", "CCSD(T) within RPA+ single point on HSE06's orbitals, in the DFT code, 2 runs (129 atoms): 3,744 to 4,105 s each on 32 vCPUs (AMD EPYC)."]}